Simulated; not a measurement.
{"formula": "YRu4B4", "space_group": "I4_1/acd", "property": "optical response and colour of a metal", "method": {"name": "r²SCAN", "program": "dft", "known_error": "In our tests on 21 metals, its reflectance near 633 nm missed the measured one by 4 percentage points in the median, but by 19 to 28 in copper, TiN and AuAl₂, and in an earlier test by 38 in VN."}, "notes": ["The spectrum is that of independent particles, without local fields or spin–orbit coupling. The free electrons' damping isn't calculated, but taken as 0.1 eV. The transitions between bands are smeared by 0.1 eV, and their lifetimes, which would smooth peaks and dips, are left out.", "A reflectance is a flat surface's at normal incidence, and the colour is that of its mirror reflection in daylight. They and ε are means over polarisations. The film is free-standing and has that mean ε, and the sunlight is AM1.5G. The sphere is far smaller than the wavelength, and a value for a range is a mean over photon energy.", "The lowest plasmon is taken as the first energy at which ε₁ rises through zero with an ε₂ under 2, or under 5 if that zero is sharp. The strongest peak of energy loss can lie far higher. Over 8 eV ε₁ often grazes zero, so the plasmon can be many eV wide, and another zero could have counted. Its energy hasn't been tested against measurement."], "values": {"unscreened_plasma_energy_of_free_electrons_eV": 2.2, "least_unscreened_plasma_energy_over_polarisations_eV": 1.83, "polarisation_of_plasmon_and_onset": "across c", "lowest_plasmon_eV": 22.7, "interband_onset_eV": null, "reflectance_percent": {"450 nm": 53, "550 nm": 56, "633 nm": 57, "650 nm": 57}, "permittivity_at_633_nm": {"ε1": 5.9, "ε2": 29}, "interband_ε2": {"0.5 eV": 35, "0.75 eV": 21, "1 eV": 29, "1.25 eV": 35, "1.5 eV": 31, "2 eV": 28, "3 eV": 17, "5 eV": 9.1}, "colour_CIELAB": {"L*": 80, "a*": -1, "b*": 3, "C*": 3}, "sunlight_absorbed_by_an_opaque_piece_percent": 44, "daylight_through_a_10_nm_film_percent": 17, "width_of_hyperbolic_range_eV": 0.0, "absorption_of_a_small_sphere_in_water_um2_per_um3": {"400 to 700 nm": 12, "700 to 1350 nm": 3.4}, "mean_interband_ε2_from_800_to_2500_nm": 29}, "structure": {"origin_choice": 2, "cell": {"a": 7.447, "c": 14.992}, "sites": [["Y", "8b", 0, 0.25, 0.125], ["Ru", "32g", 0.1153, 0.102, 0.4366], ["B", "32g", 0.1413, 0.0829, 0.2937]], "relaxed_in": "r²SCAN", "starting_structure": "a measured one from the Crystallography Open Database"}, "ground_state": {"method": "r²SCAN", "program": "dft", "energy_above_hull_meV_per_atom": 0, "magnetic_order": "none"}, "notes_on_the_results": {"notes": ["The free electrons' plasma energy is 2.20 eV (2.4 across c and 1.8 along c). The plasmon is given for light polarised across c, where the crystal conducts best. That polarisation's ε₁ first rises through zero at 0.58 eV, but with an ε₂ of 24 that is too damped to count as a plasmon. The lowest zero that is sharp, or has little loss, is the plasmon at 22.70 eV.", "Up to 8 eV, the mean ε₂ of the transitions between bands has a local peak of 36 at 1.2 eV. For light polarised across c, the ε₂ of the transitions between bands is already over 1 at 0.3 eV, the lowest energy that is looked at, so no onset is given. A clear window, in which it stays under 1 just above the plasmon, is looked for only where the plasmon lies under 5 eV.", "At 633 nm, depending on the polarisation, it reflects 55% across c and 60% along c, a contrast of 5 points.", "The absorption of a small sphere of it in water has no strong, clear peak between 0.5 and 5 eV, but rises to 47 μm² per μm³ by 5 eV. The sphere's plasmon needs ε₁ near −3.5 and a small ε₂.", "From 2.27 eV to 3.03 eV, ε₁ is negative for one polarisation and positive for another, and that is the widest of several such stretches. But to count as hyperbolic it has to be larger in size than ε₂ in both, and no such range is 0.05 eV wide. Within that stretch it comes nearest at 2.84 eV, where ε is 2.5 + 19i across c and −3.2 + 16i along c."]}, "run_times": {"this_property": ["r²SCAN single point with independent-particle optics (36 atoms, 147 k-points, 234 empty bands): 40 min on 16 vCPUs (AMD EPYC)."]}}